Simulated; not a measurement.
{"formula": "CaPd2As2", "space_group": "P4/nmm", "property": "orbital make-up of the electronic states", "method": {"name": "r²SCAN, with Löwdin's projections of the states", "program": "our DFT code", "known_error": "In our tests on 61 crystals, our DFT code and VASP agreed within 0.05 eV on a centre and 1 point on a share nine times in ten, but another choice of orbitals often changes a share by 10 to 60% of itself, and typically moves a centre by 0.1 eV, or by 0.3 for an early metal's d and 0.7 for a metal's p."}, "notes": ["Our DFT code projects the states on free atoms' orbitals, made orthogonal by Löwdin's method, and our own script averages over energy, so counts and shares are approximate.", "A shell's centre is the mean energy of the middle 80% of its filled states, over all its element's atoms, and its marks are the means around their 10% and 90% points. Its count includes its share of the bonds, so a formally empty shell has one too.", "Energies are from the Fermi level, and states are counted down to −12 eV, or −17 for As 4s and As 4p. A shell may have gaps between its marks, so its centre is a mean and needn't be a level. Weight in a distant band can pull a mark far out, and the centre too.", "Densities of states are of both spins, and are converged to about 5%, except beside narrow peaks and in dips. Those at the Fermi level are averaged over about 0.1 eV, so beside a steep edge they take in its tail.", "The rest of the states lies in shells that aren't named, such as most elements' outer s, or in no orbital, as between the atoms. Most metals' empty p shells aren't projected on, so their neighbours' counts and shares take in part of that weight.", "The empty d shell of Ca is projected on for the shares, and not for the counts.", "The d shell of Ca is wide enough to take in part of the neighbours' states, so its weight at the Fermi level can be too high."], "values": {"filled_shells": {"Pd 4d": {"electrons_per_atom": 9.3, "centre_eV": -3.51, "lower_mark_eV": -5.4, "upper_mark_eV": -1.6}, "As 4s": {"electrons_per_atom": 1.7, "centre_eV": -11.33, "lower_mark_eV": -12.7, "upper_mark_eV": -4.4}, "As 4p": {"electrons_per_atom": 3.8, "centre_eV": -3.73, "lower_mark_eV": -6.0, "upper_mark_eV": -0.6}}, "states_at_the_fermi_level_per_eV_per_atom": 0.4, "mean_states_per_eV_per_atom_in_ranges_from_the_fermi_level": {"−1.5 to 0 eV": 0.55, "−0.3 to 0 eV": 0.5, "0 to 0.3 eV": 0.35, "0 to 1.5 eV": 0.34}, "shares_at_the_fermi_level_percent": {"As 4p": 43, "Pd 4d": 32, "Ca 3d": 13, "As 4s": 5, "the rest": 8}, "states_at_the_fermi_level_per_eV_per_atom_of_its_element": {"Ca 3d": 0.25, "Pd 4d": 0.32, "As 4s": 0.045, "As 4p": 0.43}}, "structure": {"origin_choice": 2, "cell": {"a": 4.339, "c": 10.145}, "sites": [["Ca", "2c", 0.25, 0.25, 0.2483], ["Pd", "2a", 0.75, 0.25, 0], ["Pd", "2c", 0.25, 0.25, 0.6265], ["As", "2b", 0.75, 0.25, 0.5], ["As", "2c", 0.25, 0.25, 0.8661]], "relaxed_in": "r²SCAN", "starting_structure": "a calculated one from the Alexandria database"}, "ground_state": {"method": "r²SCAN", "program": "our DFT code", "energy_above_hull_meV_per_atom": 35, "magnetic_order": "none"}, "notes_on_the_results": {"notes": ["Within 1.5 eV of the Fermi level the density of states, per eV and atom and averaged over about 0.1 eV, is highest (0.65) at −0.60 eV. Within 1.5 eV of the Fermi level it is lowest (0.24) at the upper end of that range.", "The remaining notes are on the crystal's structure and ground state.", "Another structure of this formula, one from the Materials Project in space group I4/mmm, lies 19 meV per atom below the crystal."]}, "run_times": {"this_property": ["Our DFT code, r²SCAN single point with density of states, 2 runs (10 atoms, 256 k-points, 1,575-point k-mesh for the density of states): 17 to 24 s each on 16 vCPUs (Intel Xeon).", "Of these, the runs added for the analysis of the shells (methods run: r²SCAN) used 6.4 vCPU-minutes.", "Of these, the runs added for the analysis of the Fermi level (methods run: r²SCAN) used 4.5 vCPU-minutes.", "A calculation may also rest on runs that weren't added for it."]}}